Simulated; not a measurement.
{"formula": "LaRhCuP2", "space_group": "I-4m2", "property": "orbital make-up of the electronic states", "method": {"name": "r²SCAN, with Löwdin's projections of the states", "program": "our DFT code", "known_error": "In our tests on 61 crystals, our DFT code and VASP agreed within 0.05 eV on a centre and 1 point on a share nine times in ten, but another choice of orbitals often changes a share by 10 to 60% of itself, and typically moves a centre by 0.1 eV, or by 0.3 for an early metal's d and 0.7 for a metal's p."}, "notes": ["Our DFT code projects the states on free atoms' orbitals, made orthogonal by Löwdin's method, and our own script averages over energy, so counts and shares are approximate.", "A shell's centre is the mean energy of the middle 80% of its filled states, over all its element's atoms, and its marks are the means around their 10% and 90% points. Its count includes its share of the bonds, so a formally empty shell has one too.", "Energies are from the Fermi level, and states are counted down to −12 eV, or −17 for La 5d and P 3p. A shell may have gaps between its marks, so its centre is a mean and needn't be a level. Weight in a distant band can pull a mark far out, and the centre too.", "Densities of states are of both spins, and are converged to about 5%, except beside narrow peaks and in dips. Those at the Fermi level are averaged over about 0.1 eV, so beside a steep edge they take in its tail.", "The rest of the states lies in shells that aren't named, such as most elements' outer s, or in no orbital, as between the atoms. Most metals' empty p shells aren't projected on, so their neighbours' counts and shares take in part of that weight.", "The d shell of La is wide enough to take in part of the neighbours' states, so its weight in the filled states and at the Fermi level can be too high.", "The f shell of La is empty in the free atom, so its count is mixed in from other states, and its weight in the filled states and at the Fermi level depends much on the projection."], "values": {"filled_shells": {"La 5d": {"electrons_per_atom": 2.3, "centre_eV": -3.33, "lower_mark_eV": null, "upper_mark_eV": -0.6}, "La 4f": {"electrons_per_atom": 0.2, "centre_eV": -2.27, "lower_mark_eV": -6.0, "upper_mark_eV": -0.3}, "Rh 4d": {"electrons_per_atom": 8.4, "centre_eV": -2.9, "lower_mark_eV": -5.5, "upper_mark_eV": -0.8}, "Cu 3d": {"electrons_per_atom": 9.7, "centre_eV": -3.59, "lower_mark_eV": -5.0, "upper_mark_eV": -2.2}, "P 3p": {"electrons_per_atom": 3.6, "centre_eV": -4.59, "lower_mark_eV": -7.0, "upper_mark_eV": -1.2}}, "states_at_the_fermi_level_per_eV_per_atom": 0.3, "mean_states_per_eV_per_atom_in_ranges_from_the_fermi_level": {"−1.5 to 0 eV": 0.65, "−0.3 to 0 eV": 0.33, "0 to 0.3 eV": 0.29, "0 to 1.5 eV": 0.37}, "shares_at_the_fermi_level_percent": {"Rh 4d": 29, "P 3p": 27, "La 5d": 23, "Cu 3d": 7, "La 4f": 5, "the rest": 9}, "states_at_the_fermi_level_per_eV_per_atom_of_its_element": {"La 5d": 0.34, "La 4f": 0.078, "Rh 4d": 0.43, "Cu 3d": 0.1, "P 3p": 0.2}}, "structure": {"cell": {"a": 4.078, "c": 9.99}, "sites": [["La", "2a", 0, 0, 0], ["Rh", "2c", 0, 0.5, 0.25], ["Cu", "2d", 0, 0.5, 0.75], ["P", "4e", 0, 0, 0.378]], "relaxed_in": "r²SCAN", "starting_structure": "a calculated one from the Alexandria database"}, "ground_state": {"method": "r²SCAN", "program": "our DFT code", "energy_above_hull_meV_per_atom": 60, "magnetic_order": "none"}, "notes_on_the_results": {"notes": ["Part of La 5d lies far down, among the s bands, which pull its lower mark down to −9.8 eV, so that isn't given as a value.", "Within 1.5 eV of the Fermi level the density of states, per eV and atom and averaged over about 0.1 eV, is highest (1.06) at −1.25 eV. It stays above half of that from −1.68 to −0.43 eV, which reaches beyond those 1.5 eV. Within 1.5 eV of the Fermi level it is lowest (0.24) at +0.35 eV."]}, "run_times": {"this_property": ["Our DFT code, r²SCAN single point with density of states (5 atoms, 10×10×10 k-mesh, 17×17×17 k-mesh for the density of states): 56 s on 4 vCPUs (AMD EPYC)."]}}